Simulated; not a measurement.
{"material": "amorphous SiO₂/largely crystalline HfO₂ with an oxide layer of Tb, at 10.9×10¹⁴ cations/cm²", "family": "thinner and thicker dipole layers between amorphous silica and largely crystalline hafnia", "design": {"dopant": "Tb", "codopant": null, "share": 50, "cations": 12}, "added_cations_1e14_per_cm2": {"Tb": 10.88}, "method": "Learned potentials made this structure. NEP89 quenched the two films, and PET-MAD relaxed them, and then, with every mass set to 25 u, melted the middle of the stack at 5000 K, held it at 3200 K for 4.5 ps, cooled it to 1400 K in 9 ps and then to 100 K, and relaxed it. r²SCAN in our DFT code at 500 eV (PAW, Γ point, dipole correction) then relaxed it for up to 12 steps, towards 0.12 eV/Å. Atoms tagged 0 stayed where the potentials put them, and those tagged 2 moved as one body. The undoped stacks' and crystalline oxides' values were calculated beforehand in our DFT code, with the same PAW files. A threshold shift is the vacuum step of a blank, which is the same stack with a layer of HfO₂, less this stack's. The learned potential is poor for open 4f shells, so it melted Y in place of Tb, and only the DFT relaxation tells the two apart. There Tb is trivalent, with its 4f electrons held in the core, so their levels are left out of the gap. The blank's layer has as many cations as this one. What HSE06 adds to the blank is taken from a blank with eight. No cell was tested for whether bonds still join the silica to the hafnia.", "check_against_measurements": "At this dose the method failed its check. With La, Al and Y, mean shifts from the blank were 0.37 V off, where predicting no shift gives 0.29, though the three came out in the measured order. From the stack with no layer, which wasn't the check's zero, they were 0.20 V off. The measured values were interpolated or scaled from other doses, and the other elements and quantities are unchecked at this one. No measured shift was compared for Tb.", "limits": "There is no silicon channel, gate metal or fixed charge, and the layer was put at the interface by hand. The potentials have no explicit long-range electrostatics. PET-MAD's energies favour large dipoles more than r²SCAN's do, so it probably exaggerates differences between layers. The slab's free faces can set its gap. The melt's height is fixed by an assumed volume for each oxide, which the added thickness mostly repeats.", "note": "This is one small glass. Its step scatters from glass to glass by 0.6 to 1.2 V, depending on the layer, so only the mean of many is a prediction. A state's shares are as our DFT code divides it among the atoms, and another division would give other shares.", "caution": "Some of these results are doubtful; see the notes after them.", "zero_of_the_shifts": "The blank only adds HfO₂ to HfO₂, which should shift nothing, yet its vacuum step lies 0.41 ± 0.05 V from that of the stack with no layer, for an unknown cause. So the zero of these shifts is unsure by about that much, and those from the blank were mostly more negative than the measured ones.", "threshold_shift_of_all_cells_V": {"mean": -0.633, "standard_error": 0.089, "cells": 128, "mean_from_the_stack_with_no_layer": -0.223}, "r2SCAN": {"vacuum_step_hafnia_less_silica_eV": -1.044, "slab_gap_eV": 3.953, "highest_filled_state_shares": {"O": 0.95, "Si": 0.01, "Hf": 0.01, "Tb": 0.03}, "lowest_empty_state_shares": {"O": 0.4, "Si": 0.0, "Hf": 0.6, "Tb": 0.0}, "threshold_shift_V": -0.683, "largest_force_left_eV_per_angstrom": 0.644, "dopants": {"Tb": {"effective_coordination_number": 5.05, "oxygen_bond_angstrom": 2.27, "share_of_its_oxygens_on_Si": 0.51, "share_of_its_oxygens_on_Hf": 0.35}}, "Si_O_Si_bridges": 40, "oxygens_on_one_Si": 16, "O_O_bonds": 0}, "structure_from_the_learned_potentials": {"cell_angstrom": [10.5, 10.5, 31.0], "elements": "O O O Si O Si Si Si Si O O O Si O O Si O O Si O Si O O Si O Si O Si O Si O O O O O Si O O Si O Si O O O O O O Si O O O O O O O Si O Si Si Si Si O Si O O O O O Si O O O O Hf O Hf Hf O O O O O O O O O Hf Hf O O O Hf O Hf O O O O Hf O Hf O O O Hf O Hf Hf O O O O Hf Hf Hf O Hf Hf O Hf O O O Hf Hf Hf O O O Hf O Hf O O O O O O O O Hf O O O Tb Tb O O O O O Tb O O Tb Tb O Tb O Tb Tb Tb Tb Tb O O Tb O O O O O O O", "tags": "101001111001011111000011000010001111110101010010000100011110101101010100221221221222211121211122222122112111212212211112111122121221112121111222111111111111111111111111111111", "positions_angstrom": [[6.25, 6.419, 11.296], [8.64, 5.703, 7.757], [1.832, 7.871, 10.786], [5.654, 4.928, 6.947], [6.681, 10.021, 9.057], [5.952, 0.985, 9.342], [2.16, 4.054, 12.212], [2.965, 6.672, 13.784], [1.204, 4.591, 9.362], [6.353, 4.644, 8.394], [8.553, 8.902, 7.639], [2.703, 1.48, 18.097], [1.719, 0.686, 8.738], [5.582, 1.608, 12.546], [8.65, 6.365, 12.193], [2.74, 0.815, 16.608], [4.569, 1.064, 10.236], [8.265, 1.236, 12.221], [2.967, 1.622, 6.169], [2.766, 3.223, 5.858], [8.082, 9.222, 9.136], [2.188, 3.916, 8.227], [7.952, 7.738, 9.843], [8.891, 10.222, 11.969], [8.873, 7.211, 5.61], [7.969, 4.474, 8.604], [9.904, 9.843, 5.598], [2.728, 4.519, 6.812], [6.938, 3.095, 19.771], [0.227, 0.651, 6.139], [0.451, 7.987, 6.98], [4.494, 1.259, 5.676], [8.161, 9.196, 12.936], [8.915, 10.036, 10.314], [8.142, 4.975, 10.117], [2.837, 8.276, 9.615], [2.461, 9.836, 9.331], [5.714, 8.678, 12.574], [8.563, 2.838, 6.216], [1.352, 1.392, 10.124], [8.208, 5.837, 6.186], [6.928, 1.963, 10.229], [2.876, 1.287, 7.763], [7.242, 3.597, 12.396], [8.455, 3.114, 7.83], [5.592, 3.574, 6.082], [0.788, 3.339, 12.723], [9.53, 8.482, 6.426], [0.432, 0.506, 7.755], [6.58, 5.996, 6.139], [1.726, 0.815, 5.477], [2.039, 4.766, 10.771], [4.114, 5.325, 7.073], [0.811, 6.047, 8.766], [7.326, 1.817, 5.801], [5.086, 7.51, 11.63], [3.349, 0.386, 12.567], [4.097, 1.52, 11.743], [6.821, 8.754, 13.812], [1.43, 6.865, 7.514], [6.966, 2.17, 11.851], [1.761, 5.754, 6.363], [7.856, 6.43, 10.808], [10.41, 3.721, 9.669], [8.563, 4.352, 5.53], [4.122, 6.68, 12.646], [5.712, 1.647, 7.914], [4.349, 8.1, 10.306], [5.797, 2.002, 6.344], [7.1, 7.344, 14.559], [2.737, 7.598, 8.144], [9.898, 2.016, 5.835], [8.247, 3.074, 23.71], [9.721, 10.072, 25.094], [8.653, 1.599, 17.939], [9.723, 3.073, 25.094], [1.884, 8.322, 23.991], [1.654, 10.091, 19.929], [0.517, 4.821, 25.462], [2.997, 6.572, 23.707], [9.621, 1.366, 21.563], [5.718, 6.574, 23.513], [8.576, 1.324, 25.523], [3.325, 4.823, 25.521], [8.245, 6.576, 23.711], [4.371, 8.298, 21.379], [5.702, 2.896, 21.386], [2.824, 8.406, 19.977], [0.516, 8.323, 25.465], [9.552, 4.892, 21.577], [5.717, 10.073, 23.513], [5.529, 10.034, 21.27], [6.137, 1.588, 16.427], [0.209, 6.659, 21.42], [0.47, 3.072, 23.506], [5.765, 1.322, 25.47], [2.999, 3.073, 23.706], [8.576, 8.325, 25.523], [4.471, 3.072, 25.097], [4.178, 10.087, 19.631], [7.134, 1.324, 23.998], [3.324, 1.324, 25.52], [8.033, 8.53, 17.894], [9.53, 6.662, 19.674], [7.136, 4.824, 23.997], [6.948, 1.293, 21.774], [5.677, 6.705, 21.345], [0.239, 10.09, 21.398], [0.468, 10.072, 23.508], [6.611, 4.805, 21.778], [0.468, 6.573, 23.508], [8.577, 4.825, 25.522], [8.266, 8.415, 19.873], [7.132, 8.324, 24.0], [1.886, 4.821, 23.991], [1.671, 1.335, 21.854], [2.757, 4.733, 20.033], [2.96, 1.296, 20.156], [9.507, 3.154, 19.76], [4.468, 10.072, 25.098], [1.64, 8.329, 21.829], [7.005, 6.62, 19.859], [1.671, 4.751, 21.843], [8.188, 4.866, 20.006], [1.885, 1.323, 23.99], [9.721, 6.573, 25.094], [9.451, 10.139, 19.777], [5.765, 4.822, 25.467], [4.283, 6.049, 20.032], [4.468, 6.571, 25.097], [5.72, 3.072, 23.512], [8.278, 1.356, 19.932], [9.601, 8.362, 21.566], [6.905, 8.398, 21.751], [3.323, 8.323, 25.519], [4.079, 3.215, 20.253], [0.516, 1.324, 25.462], [4.431, 1.208, 21.61], [2.476, 4.907, 18.108], [1.502, 2.918, 19.832], [0.225, 3.089, 21.42], [2.996, 10.073, 23.707], [8.245, 10.074, 23.71], [5.764, 8.323, 25.472], [1.958, 8.425, 16.121], [0.181, 4.699, 14.876], [8.525, 4.545, 15.05], [6.022, 4.984, 16.642], [3.399, 6.652, 15.334], [2.716, 7.862, 18.026], [5.579, 7.753, 17.299], [7.282, 5.395, 13.526], [3.06, 1.897, 15.462], [3.858, 10.113, 16.342], [0.366, 5.696, 17.999], [7.426, 6.721, 16.802], [1.258, 0.097, 16.503], [0.346, 2.003, 17.929], [0.255, 3.733, 16.738], [6.077, 9.83, 17.427], [10.244, 2.258, 11.155], [4.924, 1.031, 14.8], [4.231, 6.089, 17.315], [7.471, 3.287, 16.855], [6.365, 9.817, 14.912], [6.841, 10.184, 19.674], [1.768, 9.493, 12.127], [1.575, 6.553, 19.953], [0.444, 6.605, 16.083], [3.413, 2.988, 12.03], [2.034, 8.018, 13.75], [2.236, 5.204, 13.438], [8.494, 5.019, 18.009], [10.418, 0.027, 12.312]]}, "structure_after_r2SCAN": {"cell_angstrom": [10.5, 10.5, 31.0], "elements": "O O O Si O Si Si Si Si O O O Si O O Si O O Si O Si O O Si O Si O Si O Si O O O O O Si O O Si O Si O O O O O O Si O O O O O O O Si O Si Si Si Si O Si O O O O O Si O O O O Hf O Hf Hf O O O O O O O O O Hf Hf O O O Hf O Hf O O O O Hf O Hf O O O Hf O Hf Hf O O O O Hf Hf Hf O Hf Hf O Hf O O O Hf Hf Hf O O O Hf O Hf O O O O O O O O Hf O O O Tb Tb O O O O O Tb O O Tb Tb O Tb O Tb Tb Tb Tb Tb O O Tb O O O O O O O", "tags": "101001111001011111000011000010001111110101010010000100011110101101010100221221221222211121211122222122112111212212211112111122121221112121111222111111111111111111111111111111", "positions_angstrom": [[6.294, 6.33, 11.201], [8.64, 5.703, 7.757], [1.977, 7.919, 10.781], [5.654, 4.928, 6.947], [6.681, 10.021, 9.057], [6.029, 1.013, 9.322], [2.176, 4.219, 12.092], [2.944, 6.936, 13.436], [1.207, 4.599, 9.329], [6.353, 4.644, 8.394], [8.553, 8.902, 7.639], [3.062, 1.556, 17.601], [1.719, 0.686, 8.738], [5.638, 2.127, 12.435], [8.653, 6.156, 12.243], [3.024, 0.939, 16.102], [4.67, 1.22, 10.206], [7.87, 0.774, 12.284], [2.967, 1.622, 6.169], [2.766, 3.223, 5.858], [8.082, 9.222, 9.136], [2.188, 3.916, 8.227], [7.996, 7.733, 9.891], [8.961, 10.099, 11.92], [8.873, 7.211, 5.61], [7.969, 4.474, 8.604], [9.904, 9.843, 5.598], [2.728, 4.519, 6.812], [7.276, 3.091, 19.186], [0.227, 0.651, 6.139], [0.451, 7.987, 6.98], [4.494, 1.259, 5.676], [8.529, 8.843, 12.814], [9.008, 10.005, 10.256], [8.198, 4.946, 10.098], [2.943, 8.279, 9.581], [2.527, 9.862, 9.339], [5.988, 8.678, 12.36], [8.563, 2.838, 6.216], [1.286, 1.303, 10.164], [8.208, 5.837, 6.186], [7.095, 1.96, 10.141], [2.876, 1.287, 7.763], [8.001, 3.334, 12.222], [8.455, 3.114, 7.83], [5.592, 3.574, 6.082], [0.821, 3.491, 12.611], [9.53, 8.482, 6.426], [0.432, 0.506, 7.755], [6.58, 5.996, 6.139], [1.726, 0.815, 5.477], [2.078, 4.9, 10.659], [4.114, 5.325, 7.073], [0.811, 6.047, 8.766], [7.326, 1.817, 5.801], [5.235, 7.545, 11.454], [3.564, 0.509, 12.43], [4.177, 1.76, 11.668], [7.102, 8.563, 13.608], [1.43, 6.865, 7.514], [7.13, 2.117, 11.763], [1.761, 5.754, 6.363], [7.929, 6.379, 10.839], [10.458, 3.682, 9.638], [8.563, 4.352, 5.53], [4.174, 6.809, 12.41], [5.712, 1.647, 7.914], [4.51, 8.152, 10.128], [5.797, 2.002, 6.344], [7.186, 7.12, 14.314], [2.737, 7.598, 8.144], [9.898, 2.016, 5.835], [8.673, 3.087, 23.173], [10.147, 10.086, 24.558], [9.011, 1.636, 17.454], [10.149, 3.086, 24.558], [2.31, 8.336, 23.455], [2.059, 10.104, 19.391], [0.943, 4.834, 24.925], [3.423, 6.586, 23.17], [10.037, 1.375, 21.044], [6.144, 6.588, 22.976], [9.002, 1.337, 24.986], [3.75, 4.836, 24.984], [8.671, 6.589, 23.174], [4.778, 8.311, 20.832], [6.087, 2.903, 20.842], [3.195, 8.413, 19.446], [0.942, 8.336, 24.928], [9.962, 4.917, 21.096], [6.143, 10.086, 22.977], [5.914, 10.041, 20.768], [6.329, 1.471, 16.134], [0.602, 6.676, 20.921], [0.896, 3.085, 22.97], [6.191, 1.336, 24.933], [3.425, 3.086, 23.17], [9.002, 8.338, 24.987], [4.897, 3.085, 24.56], [4.598, 10.093, 19.064], [7.56, 1.337, 23.462], [3.749, 1.337, 24.983], [8.351, 8.582, 17.45], [9.893, 6.673, 19.193], [7.562, 4.837, 23.46], [7.358, 1.343, 21.252], [6.059, 6.711, 20.807], [0.66, 10.112, 20.868], [0.894, 10.085, 22.971], [7.032, 4.805, 21.227], [0.894, 6.586, 22.971], [9.003, 4.839, 24.985], [8.652, 8.438, 19.42], [7.558, 8.337, 23.463], [2.312, 4.834, 23.455], [2.084, 1.348, 21.319], [3.135, 4.733, 19.514], [3.347, 1.318, 19.613], [9.861, 3.191, 19.281], [4.894, 10.086, 24.561], [2.057, 8.36, 21.292], [7.381, 6.646, 19.328], [2.087, 4.741, 21.334], [8.568, 4.877, 19.545], [2.311, 1.336, 23.454], [10.147, 6.586, 24.558], [9.853, 10.14, 19.264], [6.191, 4.835, 24.93], [4.665, 6.025, 19.551], [4.894, 6.585, 24.56], [6.146, 3.085, 22.976], [8.689, 1.35, 19.435], [10.014, 8.388, 21.073], [7.311, 8.405, 21.233], [3.749, 8.336, 24.982], [4.46, 3.211, 19.723], [0.942, 1.337, 24.926], [4.833, 1.213, 21.069], [2.803, 4.909, 17.606], [1.868, 2.946, 19.314], [0.623, 3.113, 20.908], [3.422, 10.086, 23.17], [8.671, 10.087, 23.174], [6.19, 8.336, 24.935], [1.969, 8.654, 15.711], [0.07, 4.97, 14.394], [8.555, 4.321, 14.794], [6.172, 4.985, 15.913], [3.436, 6.931, 14.959], [2.805, 7.867, 17.537], [5.812, 7.716, 17.088], [7.086, 5.077, 13.513], [3.509, 1.981, 14.996], [3.958, 10.092, 15.854], [0.748, 5.836, 17.502], [7.674, 6.717, 16.53], [1.464, 0.411, 15.996], [0.676, 2.202, 17.368], [0.575, 3.974, 16.204], [6.35, 9.818, 17.12], [10.084, 2.384, 11.232], [5.25, 0.812, 14.412], [4.417, 6.147, 16.714], [7.572, 3.218, 16.593], [6.727, 9.634, 14.731], [7.255, 10.21, 19.235], [1.807, 9.854, 11.747], [1.975, 6.542, 19.494], [0.428, 6.828, 15.644], [3.403, 3.157, 11.91], [2.073, 8.308, 13.409], [2.213, 5.45, 13.202], [8.739, 5.007, 17.562], [10.389, 0.248, 12.29]]}, "notes_on_the_results": {"known_limit": "Where our DFT code holds a lanthanide's 4f shell in the core, it uses pslibrary's PAW files with an added f projector. That projector was set by agreement with VASP, so a repeat in VASP isn't wholly independent. "}, "run_times": ["melt and quench of 2 cells with the learned potential PET-MAD, 64 runs (174 atoms): 2,714 to 5,619 s each on 4 vCPUs (AMD EPYC, Intel Xeon).", "r²SCAN relaxation in our DFT code, 128 runs (174 atoms): 144 to 793 s each on 16 vCPUs (AMD EPYC, Intel Xeon).", "HSE06 single point in our DFT code, 4 runs (174 atoms): 538 to 1,112 s each on 16 vCPUs (AMD EPYC, Intel Xeon)."]}